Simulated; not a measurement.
{"series": "Loss of py from MCl2(py) as a neutral molecule, in the gas", "what_changes": "the central atom, M", "about": "These values are gathered from the members' own records, and the series may have further members that aren't given here. A pair of members is compared in the methods that have both. The methods disagree on it if two put it in opposite orders, each by more than any stated margin, and it's otherwise too close to tell if one is within that margin. Signs are counted likewise. A percentage is null where the mean size is within the margin. Agreement between methods doesn't show that they're right.", "quantities": [{"quantity": "the reaction's enthalpy at 298 K, in kJ/mol", "methods_and_checks": ["Single points, in Gaussian bases, on PBE0-D3(BJ) structures, with shared vibrational and spin–orbit terms. CCSD(T) is in a triple-zeta basis, with MP2's correction to quadruple zeta. A member may never have been made. The check that follows covers only the members that are marked as within it. On 25 measured binding enthalpies of neutral ligands (mostly CO on transition metals, and amines and ethers on group 13), ωB97M-V is off by a mean of 13 kJ/mol (12%), and misses the marks that were set beforehand."], "members": [{"member": "CoCl2(py)", "note": "It's within the check. The DFT code warned of CoCl2(py) in CCSD(T) (switched reference), so that method's value is less sure.", "ωB97M-V": 120.4, "PBE0-D3(BJ)": 124.4, "r²SCAN-D4": 123.2, "ωB97M(2)": 125.0, "CCSD(T)": 131.0}, {"member": "NiCl2(py)", "note": "It's within the check. The DFT code warned of NiCl2 in CCSD(T) (reference not lowest), so that method's value is less sure.", "ωB97M-V": 134.8, "PBE0-D3(BJ)": 135.3, "r²SCAN-D4": 133.5, "ωB97M(2)": 138.2, "CCSD(T)": 141.5}, {"member": "ZnCl2(py)", "ωB97M-V": 105.4, "PBE0-D3(BJ)": 106.4, "r²SCAN-D4": 108.6, "ωB97M(2)": 109.8, "CCSD(T)": 113.5}, {"member": "SiCl2(py)", "ωB97M-V": 99.0, "PBE0-D3(BJ)": 108.3, "r²SCAN-D4": 105.8, "ωB97M(2)": 102.5, "CCSD(T)": 99.5}, {"member": "GeCl2(py)", "ωB97M-V": 94.1, "PBE0-D3(BJ)": 97.8, "r²SCAN-D4": 99.0, "ωB97M(2)": 97.8, "CCSD(T)": 95.0}, {"member": "SnCl2(py)", "ωB97M-V": 97.5, "PBE0-D3(BJ)": 97.6, "r²SCAN-D4": 99.5, "ωB97M(2)": 99.9, "CCSD(T)": 97.5}], "agreement": {"margin": 4.0, "all methods": {"on_each_member's_sign": {"agree": 6, "disagree": 0}, "on_each_pair's_order": {"agree": 12, "disagree": 0, "too_close_to_tell": 3}}, "PBE0-D3(BJ) against ωB97M-V": {"on_each_member's_sign": {"agree": 6, "disagree": 0}, "on_each_pair's_order": {"agree": 12, "disagree": 0, "too_close_to_tell": 3}, "mean_difference": 3.1, "mean_absolute_difference_as_percent_of_the_mean_size": 2.9, "mean_absolute_difference_in_changes_between_members_as_percent_of_their_mean_size": 21.2}, "r²SCAN-D4 against ωB97M-V": {"on_each_member's_sign": {"agree": 6, "disagree": 0}, "on_each_pair's_order": {"agree": 12, "disagree": 0, "too_close_to_tell": 3}, "mean_difference": 3.07, "mean_absolute_difference_as_percent_of_the_mean_size": 3.2, "mean_absolute_difference_in_changes_between_members_as_percent_of_their_mean_size": 17.8}, "ωB97M(2) against ωB97M-V": {"on_each_member's_sign": {"agree": 6, "disagree": 0}, "on_each_pair's_order": {"agree": 13, "disagree": 0, "too_close_to_tell": 2}, "mean_difference": 3.67, "mean_absolute_difference_as_percent_of_the_mean_size": 3.4, "mean_absolute_difference_in_changes_between_members_as_percent_of_their_mean_size": 5.1}, "CCSD(T) against ωB97M-V": {"on_each_member's_sign": {"agree": 6, "disagree": 0}, "on_each_pair's_order": {"agree": 13, "disagree": 0, "too_close_to_tell": 2}, "mean_difference": 4.47, "mean_absolute_difference_as_percent_of_the_mean_size": 4.1, "mean_absolute_difference_in_changes_between_members_as_percent_of_their_mean_size": 29.3}}}, {"quantity": "the length of the bond that breaks, in Å", "methods_and_checks": ["Relaxed in PBE0-D3(BJ), in the DFT code. On 33 measured gas-phase bond lengths, PBE0-D3(BJ) is off by a mean of 0.009 Å (0.5%), and passes the marks that were set beforehand."], "members": [{"member": "CoCl2(py)", "PBE0-D3(BJ)": 2.043}, {"member": "NiCl2(py)", "PBE0-D3(BJ)": 2.004}, {"member": "ZnCl2(py)", "PBE0-D3(BJ)": 2.062}, {"member": "SiCl2(py)", "PBE0-D3(BJ)": 2.015}, {"member": "GeCl2(py)", "PBE0-D3(BJ)": 2.157}, {"member": "SnCl2(py)", "PBE0-D3(BJ)": 2.356}]}]}